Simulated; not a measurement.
{"formula": "MnCo4Sn6", "space_group": "Cm", "property": "relaxed structure and formation energy", "method": {"name": "r²SCAN", "program": "dft", "known_error": "On magnetic metals in our tests, it missed measured formation enthalpies by 0.08 eV per atom and volumes by 2% on average. Its competing phases and elements may have used one too. Put on one zero, their energies agreed within 0.13 meV per atom in nine of ten, but about one magnetic run in fifty ended in another state."}, "notes": ["The values with spin–orbit coupling rest on a further run, with no atom moved and the spins started along c. All the others leave it out.", "The hull is built from a list of measured and predicted phases of these elements, in the same method. Most of those were relaxed by a learned potential and then loosely by DFT, which in a few left the potential's cell as it was.", "In our tests the cohesive energies of 22 transition metals missed by 0.4 eV per atom on average, and a compound carries its elements' errors in proportion.", "The states at the Fermi level are averaged over about 0.1 eV.", "A label such as Co1 counts that element's sites, in the structure's order.", "Our list of phases has no other structure of this formula, so none was compared.", "r²SCAN puts the magnetic metals Cr, Fe and Co too low in energy beside many of their compounds, so one that has been made can seem unstable, most of all where that element is among its competing phases. In our tests, the formation energies of CoSb, Co₂P, Zr₂Co, HfCo₂, FeGe, FeSi and Cr₃Si lay about 0.1 to 0.2 eV per atom above measured ones, but those of Pt's alloys with Cr or Fe (CrPt₃, FePt, FePt₃ and Fe₃Pt) lay about as far below. r²SCAN puts grey tin, the reference for Sn, about 0.1 eV per atom too far below white tin, the metal (against the real difference in Mehl et al., arXiv:2010.07168). So a metal's formation energy can be about 0.1 eV too high for each Sn atom, as our fit to measured intermetallics also finds, with a wide scatter. That changes its energy above the hull only where elemental Sn is a competing phase.", "r²SCAN can give a metal moments that are too large, or that the real one lacks, and can choose the wrong order."], "caution": "Some of these results are doubtful; see the notes after them.", "values": {"formation_energy_eV_per_atom": 0.076, "energy_above_hull_meV_per_atom": 124, "cohesive_energy_eV_per_atom": 3.71, "band_gap_eV": 0.0, "states_at_fermi_level_per_eV_per_atom": 0.43, "unenhanced_sommerfeld_coefficient_mJ_per_K2_per_mol_of_atoms": 1.02, "density_g_per_cm3": 8.31, "volume_Å3_per_atom": 18.22, "magnetic_order": "antiferromagnetic", "kind_of_order_is_decided_in_this_method": false, "net_moment_μB_per_formula_unit": 0.0, "formation_energy_with_spin_orbit_eV_per_atom": 0.078, "band_gap_with_spin_orbit_eV": 0.0, "states_at_fermi_level_with_spin_orbit_per_eV_per_atom": 0.44, "dimensions_of_bonding": 3, "is_polar": true, "nearest_neighbours_Å": {"Co–Sn": 2.47, "Mn–Co": 2.79}, "neighbours": {"Mn": "4 Co (1 at 2.79, 2 at 3.10 and 1 at 3.47 Å) and 9 Sn at 2.95 to 3.48 Å", "Co1 and Co3": "6 Sn at 2.47 to 2.70 Å, 2 Co at 2.62 to 2.65 Å and 1 Mn at 2.79 to 3.10 Å", "Co2": "6 Sn at 2.48 to 2.70 Å, 2 Co at 2.62 Å and 1 Mn at 3.47 Å [1 more Co at 3.21 Å]", "Sn1": "4 Co (1 at 2.48, 2 at 2.61 and 1 at 2.70 Å), 9 Sn at 3.06 to 3.56 Å and 2 Mn at 3.21 and 3.48 Å", "Sn2 and Sn4": "4 Co at 2.47 to 2.70 Å, 1 Mn at 2.95 to 3.05 Å and 3 Sn at 3.06 to 3.21 Å", "Sn3": "4 Co at 2.50 to 2.53 Å, 2 Mn at 3.12 and 3.45 Å and 4 Sn (1 at 3.14, 1 at 3.15 and 2 at 3.21 Å)"}, "lowest_mixture_of_other_formulas": [{"formula": "Sn", "share_of_atoms": 0.455}, {"formula": "Co2MnSn", "space_group": "Fm-3m", "share_of_atoms": 0.364, "formation_energy_eV_per_atom": -0.132, "structure_is_from": "the Materials Project"}, {"formula": "Co", "share_of_atoms": 0.182}], "energy_above_that_mixture_meV_per_atom": 124}, "structure": {"cell": {"a": 9.311, "b": 9.24, "c": 6.584, "beta": 134.96}, "sites": [["Mn", "2a", 0, 0, 0], ["Co", "2a", 0.2175, 0, 0.854], ["Co", "2a", 0.558, 0, 0.845], ["Co", "4b", 0.0366, 0.3264, 0.1372], ["Sn", "2a", 0.5206, 0, 0.433], ["Sn", "2a", 0.8451, 0, 0.4244], ["Sn", "4b", 0.2176, 0.2544, 0.9938], ["Sn", "4b", 0.2456, 0.1656, 0.5608]], "relaxed_in": "r²SCAN", "before_relaxation": {"source": "a calculated one from the Alexandria database", "space_group": "Cm", "cell": {"a": 9.353, "b": 9.34, "c": 6.617, "beta": 134.93}, "sites": [["Mn", "2a", 0, 0, 0], ["Co", "2a", 0.2256, 0, 0.8576], ["Co", "2a", 0.5662, 0, 0.8507], ["Co", "4b", 0.0415, 0.3268, 0.1369], ["Sn", "2a", 0.5281, 0, 0.438], ["Sn", "2a", 0.853, 0, 0.4307], ["Sn", "4b", 0.2229, 0.2532, 0.9958], ["Sn", "4b", 0.2496, 0.1648, 0.5574]]}}, "notes_on_the_results": {"notes": ["DFT reaches this structure both by itself and after a learned potential has taken the relaxation's first steps. No distortion of lower symmetry was looked for, except any that an order of spins or orbitals brings, so the crystal may be unstable against one.", "The formation energy is relative to antiferromagnetic δ-Mn (lower in r²SCAN than its usual form), ferromagnetic fcc Co (lower in r²SCAN than its usual form) and grey Sn.", "The magnetic order is undecided, since the lowest states are too close to rank with confidence."]}, "run_times": {"relaxation_and_ground_state": ["The learned potential PET-OMat, first guess at the structure, which DFT may not use (11 atoms): 8 s on 4 vCPUs (Intel Xeon).", "r²SCAN single point, 5 runs (spin-polarised): from 30 s (11 atoms, 48 k-points) to 5.0 min (11 atoms, 432 k-points) on 4 vCPUs (Intel Xeon), summing to 13 min.", "r²SCAN single point, 3 runs (22 atoms, spin-polarised): from 25 s (108 k-points, light settings) to 72 s (216 k-points) on 16 vCPUs (AMD EPYC), summing to 2.1 min.", "r²SCAN relaxation, 2 runs (spin-polarised): 8 s (11 atoms, 192 k-points, 10 steps) and 10 s (22 atoms, 216 k-points, 6 steps) on one H100 GPU.", "r²SCAN relaxation (11 atoms, 4×4×4 k-mesh, spin-polarised, 5 steps): 63 s on 4 vCPUs (Intel Xeon).", "r²SCAN single point, 2 runs (spin-polarised, light settings): 2.1 min (11 atoms, 6×6×6 k-mesh) and 2.6 min (22 atoms, 108 k-points) on 16 vCPUs.", "r²SCAN single point, 11 runs (spin-polarised, light settings): from 4.1 min (11 atoms, 6×6×6 k-mesh) to 17 min (22 atoms, 108 k-points) on 4 vCPUs, summing to 1.9 h.", "r²SCAN single point (22 atoms, 108 k-points, spin-polarised, light settings): 14 s on one H100 GPU.", "r²SCAN single point with band energies (22 atoms, 216 k-points, bands at 186 k-points, spin-polarised): 3.0 min on 16 vCPUs (AMD EPYC).", "r²SCAN single point with density of states (22 atoms, 60 k-points, 480-point k-mesh for the density of states, spin-polarised): 5.0 min on 16 vCPUs (Intel Xeon).", "r²SCAN+SOC single point with density of states (22 atoms, 60 k-points, 480-point k-mesh for the density of states): 78 s on one H100 GPU.", "Together these used 13 vCPU-hours and 1.8 min of an H100."]}}